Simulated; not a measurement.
{"formula": "RbLiSbCl6", "space_group": "P312", "property": "a calculation that gave no result", "of": {"calculation": "a fit to the energies of spin orders", "settings": {"transition": "Néel"}}, "method": {"name": "a fit to the energies of spin orders, for the crystal as relaxed in r²SCAN+rVV10", "program": "The DFT code for the ground state"}, "notes": ["The remaining notes are on the crystal's structure and ground state.", "r²SCAN+rVV10 can choose the wrong magnetic order, or give one to a crystal that really has none."], "caution": "The crystal's structure or ground state is in some doubt; see the notes after the results.", "structure": {"cell": {"a": 6.543, "c": 7.237}, "sites": [["Rb", "1a", 0, 0, 0], ["Li", "1d", "1/3", "2/3", 0.5], ["Sb", "1f", "2/3", "1/3", 0.5], ["Cl", "6l", 0.369, 0.0027, 0.7007]], "relaxed_in": "r²SCAN+rVV10", "starting_structure": "a calculated one from the Alexandria database"}, "ground_state": {"method": "r²SCAN+rVV10", "program": "dft", "energy_above_hull_meV_per_atom": 79, "magnetic_order": "antiferromagnetic", "kind_of_order_is_decided_in_this_method": false}, "notes_on_the_results": {"notes": ["The calculation in r²SCAN+rVV10 gave no ordering temperature. The couplings were to be fitted to the energies of collinear orders. 14 runs were made, in cells of up to 18 atoms, of which 10 are left out, for moments that changed their sizes or directions. The k-meshes have 36 to 81 points. That leaves too few to fix the couplings, so there are no values. Spins that turn over or change size with their order don't follow a Heisenberg model.", "The remaining notes are on the crystal's structure and ground state.", "The magnetic order is undecided, since the lowest states are too close to rank with confidence.", "The gap depends on the order: in r²SCAN+rVV10 and on the same k-points, another state, with a net moment of 1.0 μB per formula unit, has a gap that is 0.13 eV narrower.", "In r²SCAN+rVV10, a gap as narrow as this crystal's is often half the real one, or less.", "By the formula's charges, its Sb has a partly filled s shell, so in the real crystal those ions may split into two valences, and have no moments. In our tests the lowest forms of BaBiO₃, SrBiO₃ and BiO₂ had two Bi sites and no moments."]}, "run_times": {"this_calculation": ["r²SCAN+rVV10 single point, 11 runs (spin-polarised): from 7 s (18 atoms, 48 k-points) to 32 s (18 atoms, 36 k-points) on 16 vCPUs (Intel Xeon), summing to 2.7 min.", "r²SCAN+rVV10 single point, 3 runs (9 atoms, 81 k-points, spin-polarised): 21 s each on 4 vCPUs (Intel Xeon), summing to 63 s.", "Together these used 48 vCPU-minutes."]}}